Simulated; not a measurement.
{"film": "amorphous Hf₂Si₂O₅N₂", "guest": "Re", "method": "Plane-wave PAW DFT in our DFT code, at Γ, in fixed periodic cells with one added atom of the guest. Many starts were proposed by a learned potential, and r²SCAN found every structure here, with a cutoff of 330 eV, coarse grids and a held total spin. Energies are single points at those structures, with a free spin and the program's search for lower electronic states, in r²SCAN, r²SCAN+rVV10 and PBEsol at 570 eV, and in HSE06 and DD-PBE0 at 510 eV. (The cutoffs are smooth, and the program's warnings quote their upper ends, 10% higher.) Another method may prefer another site, spin or path than r²SCAN's. DD-PBE0 is PBE0 with 1/ε∞ of exact exchange, here 0.27. A full shell with a wide gap was tested for a magnetic state only in r²SCAN. There is no spin–orbit coupling, and no thermal or zero-point term. A cell's highest filled and lowest empty Kohn–Sham levels are given where they lie at the guest, shifted for its images, which can put them outside the gap.", "cells": "The film is modelled by 6 periodic cells, with no surface, which were chosen from 12 for a low energy, a wide gap and few dangling bonds. First the learned potential PET-MAD-S 1.6 quenched them from the melt at a median rate of about 70 K/ps, with springs to keep hot anions from pairing. r²SCAN, in an earlier build of our DFT code, then aged each by keeping whichever of over 100 local disturbances lowered it, and r²SCAN+rVV10 relaxed it to zero stress. This record uses 2 of them.", "check_against_measurements": "We found no measured energy of solution or charge level to check these against. Ten ions' bonds in silica, two silicate glasses and As₂Se₃ were a mean of 3.7% from those in X-ray absorption, and mostly too long, which missed our mark of 3%. The measured ions have compensating charges nearby, which these lack, and six are in a glass of another composition.", "known_errors": "Cells scatter by a median 0.14 eV, and in 10 trials another seed's first search moved the stablest energy by a mean of 0.15 eV (each about 6% of a typical one), and at worst by 0.65 eV. In cells four times as large, 9 energies at charge +1 moved by a mean of 0.02 eV (about 1%), 16 at +2 by 0.10 eV (2%), and 10 at higher charges by 0.25 eV (5%), and at worst by 0.53 eV. About a tenth of charged sites have a potential that is centred away from the guest, and can be further off. VASP's r²SCAN, at the same structures, differed from 21 energies of solution by a mean of 0.04 eV (1.5%). A search twice as hard found a site over 0.1 eV lower for 16 of 81 charges, and ended that much higher for 3. Real films have rarer and deeper sites, and other defects, than a few small cells do, and their density may differ.", "film_alone": {"atoms_in_a_cell": {"Hf": 20, "N": 20, "O": 50, "Si": 20}, "density_g_per_cm3": 6.31, "r²SCAN_permittivity_at_Γ_as_a_median_of_three_cells": {"static": 11.9, "optical": 3.76}, "gap_at_Γ_eV": {"r²SCAN": 3.48, "r²SCAN+rVV10": 3.44, "PBEsol": 3.03, "HSE06": 4.38, "DD-PBE0": 5.3}}, "definitions": "An energy of solution is that of moving one atom from its own crystal (hcp Re, relaxed in each semilocal method on a dense mesh), or from the vacuum, to the lowest site found in a cell. Any electrons go to or from the middle of that method's gap. A real contact sets another Fermi level, and each eV higher adds the charge × 1 eV, so a negative energy needn't mean that the metal dissolves. A charge is the whole cell's, and needn't be the guest's oxidation state. Its images are corrected by Kumagai and Oba's scheme. Charges from 0 to +5 were tried. A learned potential relaxed over 100 starts in a cell, in its voids and its bonds, and at each charge r²SCAN relaxed the lowest few and some others. The guest replaces no atom, so a slow reaction with the film could end lower. A charge has values only if r²SCAN leaves no loose electron, hole or spin in the film in at least half of the cells, though the film's own bonds may take up or give a pair of electrons. A level under 0 or over the gap lies in a band. Two of the film's atoms count as bonded up to 0.33 Å over their covalent radii's sum, unless both are Si, Ge, B or P and they share two or more N, O or C neighbours. A bond is listed as broken or made only if their distance also changes by over 0.5 Å, and a metal's contacts with metals, Si or Ge aren't listed.", "stablest_charge_at_mid-gap": {"r²SCAN": "+1", "r²SCAN+rVV10": "+1", "PBEsol": "+1", "HSE06": "+3", "DD-PBE0": "+3"}, "its_mean_energy_of_solution_eV": {"from_its_crystal": {"r²SCAN": 3.7, "r²SCAN+rVV10": 3.6, "PBEsol": 3.66}, "from_the_free_atom": {"r²SCAN": -3.8, "r²SCAN+rVV10": -4.36, "PBEsol": -5.13, "HSE06": -3.42, "DD-PBE0": -3.49}}, "references'_moments_μB": {"the_free_atom": 5.0}, "mean_charge_levels_over_the_valence_edge_eV": {"r²SCAN": {"+5/+3": 1.04, "+3/+1": 1.57, "+1/0": 2.08}, "r²SCAN+rVV10": {"+5/+3": 1.04, "+3/+2": 1.56, "+2/+1": 1.59, "+1/0": 2.06}, "PBEsol": {"+5/+3": 1.08, "+3/+1": 1.21, "+1/0": 1.82}, "HSE06": {"+5/+3": 1.54, "+3/+1": 2.27, "+1/0": 2.74}, "DD-PBE0": {"+5/+3": 2.0, "+3/+1": 2.79, "+1/0": 3.22}}, "methods_agree_on": {"the_stablest_charge": false, "the_sign_from_its_crystal": true, "the_sign_from_the_free_atom": true}, "by_charge": {"0": {"mean_from_its_crystal_eV": {"r²SCAN": 4.05, "r²SCAN+rVV10": 3.94, "PBEsol": 3.97}, "mean_from_the_free_atom_eV": {"r²SCAN": -3.46, "r²SCAN+rVV10": -4.02, "PBEsol": -4.82, "HSE06": -2.72, "DD-PBE0": -2.65}, "r²SCAN_lowest_sites": {"cell 1": {"from_its_crystal_eV": 4.33, "film's_bonds_changed": {"broken": {"Hf–O": 2, "Si–O": 1}, "made": {"Hf–O": 3}}, "neighbours_Å": "O 2.08, O 2.10, N 2.13, O 2.14, Si 2.34", "guest's_Bader_charge_e": 0.72, "cell's_moment_μB": 1.0, "guest's_Hirshfeld_moment_μB": 0.88, "highest_filled_level": {"over_the_film's_valence_edge_eV": 1.59, "share_on_the_guest": 0.53}, "lowest_empty_level": {"over_the_film's_valence_edge_eV": 3.1, "share_on_the_guest": 0.56}, "atoms_within_3.6_Å_of_the_guest_xyz": "O 1.72 0.09 1.16; O 0.97 -1.61 -0.95; N -2.01 -0.23 -0.69; O -1.13 1.41 1.15; Si -1.07 0.33 -2.05; Hf 2.08 2.01 0.28; Hf 2.15 -1.84 0.68; Si -2.41 -1.87 -0.23; O 2.47 0.54 -1.99; O -1.19 -3.05 -0.25; O 0.73 -2.61 1.94; N -1.37 1.96 -2.38; Hf -2.86 1.82 -0.33; Hf 0.66 -1.46 -3.06; N -2.65 -1.95 1.45"}, "cell 2": {"from_its_crystal_eV": 3.76, "film's_bonds_changed": {"broken": {"Hf–N": 3, "Hf–O": 5, "Si–O": 1}, "made": {"Hf–N": 1, "Hf–O": 4, "Si–O": 1}}, "neighbours_Å": "N 2.02, O 2.05, O 2.13, O 2.18, O 2.76", "guest's_Bader_charge_e": 0.5, "cell's_moment_μB": 1.0, "guest's_Hirshfeld_moment_μB": 0.69, "highest_filled_level": {"over_the_film's_valence_edge_eV": 1.75, "share_on_the_guest": 0.51}, "lowest_empty_level": {"over_the_film's_valence_edge_eV": 2.95, "share_on_the_guest": 0.37}, "atoms_within_3.6_Å_of_the_guest_xyz": "N 1.70 -0.19 -1.08; O -0.97 -0.56 -1.72; O 1.16 0.31 1.76; O -1.52 -0.16 1.55; O -0.22 -2.47 1.22; Hf -1.08 -2.41 -0.85; Hf -1.86 1.88 0.99; Hf -1.03 1.37 -2.29; Hf 2.08 1.74 -0.94; Si 0.90 1.93 2.02; Hf -0.12 -1.00 2.91; N 1.10 2.88 0.63; O 0.72 -2.98 -1.48; O 0.73 2.71 -2.05; N -0.59 2.13 2.73; N -1.84 2.90 -0.98; Hf 2.16 -1.82 -2.21"}}}, "+1": {"mean_from_its_crystal_eV": {"r²SCAN": 3.7, "r²SCAN+rVV10": 3.6, "PBEsol": 3.66}, "mean_from_the_free_atom_eV": {"r²SCAN": -3.8, "r²SCAN+rVV10": -4.36, "PBEsol": -5.13, "HSE06": -3.26, "DD-PBE0": -3.21}, "r²SCAN_lowest_sites": {"cell 1": {"from_its_crystal_eV": 4.11, "charge_correction_in_that_eV": 0.13, "film's_bonds_changed": {"broken": {"Hf–N": 1, "Hf–O": 1}, "made": {"Hf–N": 1, "Hf–O": 1}}, "neighbours_Å": "O 2.01, N 2.05, O 2.08, O 2.17, Hf 2.66", "guest's_Bader_charge_e": 0.93, "cell's_moment_μB": 2.0, "guest's_Hirshfeld_moment_μB": 1.59, "highest_filled_level": {"over_the_film's_valence_edge_eV": 1.3, "share_on_the_guest": 0.5}, "lowest_empty_level": {"over_the_film's_valence_edge_eV": 2.88, "share_on_the_guest": 0.48}, "atoms_within_3.6_Å_of_the_guest_xyz": "O -1.82 -0.39 0.75; N -0.61 -0.49 -1.89; O 1.67 1.17 -0.41; O 0.74 0.67 1.92; Hf 0.29 2.61 0.42; Hf 2.63 -0.19 0.96; Si -2.67 1.03 0.92; O -0.68 2.75 -1.27; Hf -0.21 -2.65 -1.66; O 0.67 -3.07 0.09; O -1.66 2.21 1.52; O -2.00 -2.41 -0.74; Hf -2.93 -0.67 -1.45; Si 0.26 -0.07 3.35; O 3.09 -1.33 -0.57; Si 0.25 -0.39 -3.41; N 2.26 -2.04 1.88; O -0.14 -1.60 3.20"}, "cell 2": {"from_its_crystal_eV": 3.3, "charge_correction_in_that_eV": 0.06, "film's_bonds_changed": {"broken": {"Hf–N": 3, "Hf–O": 5, "Si–O": 1}, "made": {"Hf–N": 1, "Hf–O": 5, "Si–O": 1}}, "neighbours_Å": "N 1.90, O 1.96, O 2.13, O 2.17", "guest's_Bader_charge_e": 0.79, "cell's_moment_μB": 0, "highest_filled_level": {"over_the_film's_valence_edge_eV": 1.06, "share_on_the_guest": 0.42}, "lowest_empty_level": {"over_the_film's_valence_edge_eV": 2.39, "share_on_the_guest": 0.46}, "atoms_within_3.6_Å_of_the_guest_xyz": "N 1.60 -0.22 -1.01; O -1.26 -0.43 -1.44; O 1.08 0.33 1.81; O -1.52 -0.11 1.54; O -0.33 -2.45 1.27; Hf 1.98 1.76 -0.88; Hf -1.26 -2.39 -0.77; Hf -1.12 1.46 -2.22; Hf -1.91 1.93 1.10; Si 0.84 1.95 2.11; N 1.00 2.89 0.71; Hf -0.18 -0.99 2.99; O 0.54 -2.90 -1.44; O 0.66 2.77 -1.97; Hf 2.13 -1.93 -2.16; N -1.90 2.92 -0.89"}}}, "+2": {"mean_from_its_crystal_eV": {"r²SCAN": 3.87, "r²SCAN+rVV10": 3.72, "PBEsol": 4.09}, "mean_from_the_free_atom_eV": {"r²SCAN": -3.63, "r²SCAN+rVV10": -4.24, "PBEsol": -4.7, "HSE06": -3.25, "DD-PBE0": -3.27}, "r²SCAN_lowest_sites": {"cell 1": {"from_its_crystal_eV": 4.25, "charge_correction_in_that_eV": 0.49, "film's_bonds_changed": {"broken": {"Hf–N": 1, "Hf–O": 2}, "made": {"Hf–N": 1, "Hf–O": 1}}, "neighbours_Å": "N 1.90, O 1.91, O 2.06, O 2.19", "guest's_Bader_charge_e": 1.22, "cell's_moment_μB": 1.0, "guest's_Hirshfeld_moment_μB": 0.8, "highest_filled_level": {"over_the_film's_valence_edge_eV": 0.65, "share_on_the_guest": 0.53}, "lowest_empty_level": {"over_the_film's_valence_edge_eV": 2.15, "share_on_the_guest": 0.52}, "atoms_within_3.6_Å_of_the_guest_xyz": "N -0.23 -0.45 -1.84; O -1.58 -0.25 1.04; O 1.67 1.16 -0.33; O 0.85 0.62 1.92; Hf 0.35 2.64 0.46; Hf 2.74 -0.18 0.99; Si -2.57 1.09 0.98; O -1.89 -2.23 -0.72; O -0.56 2.75 -1.27; Hf -0.07 -2.65 -1.66; O 0.76 -3.06 0.12; O -1.58 2.31 1.55; Si 0.37 -0.07 3.36; Hf -3.04 -0.68 -1.46; O 3.17 -1.31 -0.55; N -3.20 1.27 -0.60; Si 0.46 -0.40 -3.45"}, "cell 2": {"from_its_crystal_eV": 3.49, "charge_correction_in_that_eV": 0.47, "film's_bonds_changed": {"broken": {"Hf–O": 2}, "made": {"Hf–O": 3}}, "neighbours_Å": "O 1.92, O 2.01, O 2.04, O 2.06", "guest's_Bader_charge_e": 1.32, "cell's_moment_μB": 3.0, "guest's_Hirshfeld_moment_μB": 2.37, "highest_filled_level": {"over_the_film's_valence_edge_eV": 0.75, "share_on_the_guest": 0.57}, "lowest_empty_level": {"over_the_film's_valence_edge_eV": 2.44, "share_on_the_guest": 0.56}, "atoms_within_3.6_Å_of_the_guest_xyz": "O 1.25 0.45 -1.39; O -1.27 0.65 1.42; O -0.97 1.57 -0.86; O 1.25 -1.48 0.72; Hf -0.35 2.65 0.93; Si -2.22 1.48 -1.90; O 0.47 -0.53 3.30; O -2.91 0.03 -1.74; Hf 0.32 -3.32 0.82; Hf 2.37 -1.00 -2.31; O 0.75 2.14 2.64; Hf 2.66 1.99 -1.10; Si -2.51 0.44 2.44"}}}, "+3": {"mean_from_its_crystal_eV": {"r²SCAN": 4.03, "r²SCAN+rVV10": 3.88, "PBEsol": 4.28}, "mean_from_the_free_atom_eV": {"r²SCAN": -3.47, "r²SCAN+rVV10": -4.08, "PBEsol": -4.51, "HSE06": -3.42, "DD-PBE0": -3.49}, "r²SCAN_lowest_sites": {"cell 1": {"from_its_crystal_eV": 4.32, "charge_correction_in_that_eV": 0.96, "film's_bonds_changed": {"broken": {"Hf–N": 1, "Si–N": 1, "Si–O": 1}, "made": {"Hf–O": 1, "Si–N": 1, "Si–O": 1}}, "neighbours_Å": "N 2.03, O 2.05, O 2.06, N 2.17", "guest's_Bader_charge_e": 1.73, "cell's_moment_μB": 4.0, "guest's_Hirshfeld_moment_μB": 3.17, "highest_filled_level": {"over_the_film's_valence_edge_eV": 0.35, "share_on_the_guest": 0.48}, "lowest_empty_level": {"over_the_film's_valence_edge_eV": 1.82, "share_on_the_guest": 0.71}, "atoms_within_3.6_Å_of_the_guest_xyz": "N 0.22 -1.77 -0.97; O 0.15 1.84 0.88; O 1.68 -0.28 1.16; N -1.96 0.75 -0.57; O -2.37 -1.78 0.18; O -0.21 1.99 -2.28; O 1.12 -0.21 -2.84; Si 1.55 -1.70 2.09; Si -1.78 1.45 -2.15; O 0.08 -1.35 2.87; Si 1.11 -1.77 -2.40; Hf -1.88 2.32 1.15; Si -3.22 -0.40 -0.13; Hf 1.85 1.82 1.97; O -1.69 0.78 2.76; Hf -1.16 -3.18 -0.60"}, "cell 2": {"from_its_crystal_eV": 3.75, "charge_correction_in_that_eV": 1.02, "film's_bonds_changed": {"broken": {"Hf–O": 1, "Si–O": 1}, "made": {"Si–O": 1}}, "neighbours_Å": "O 2.02, O 2.05, O 2.05, O 2.07, N 2.14, O 2.16, Hf 2.60", "guest's_Bader_charge_e": 1.87, "cell's_moment_μB": 2.0, "guest's_Hirshfeld_moment_μB": 1.54, "highest_filled_level": {"over_the_film's_valence_edge_eV": 0.22, "share_on_the_guest": 0.46}, "lowest_empty_level": {"over_the_film's_valence_edge_eV": 1.7, "share_on_the_guest": 0.58}, "atoms_within_3.6_Å_of_the_guest_xyz": "O -0.44 -0.52 1.90; O 1.67 -1.00 0.63; O -0.94 -1.79 -0.38; O -1.89 0.85 -0.02; N 1.24 1.74 0.19; O -0.08 0.65 -2.06; Hf 0.93 0.98 2.22; Si 1.19 0.01 -2.91; Hf -1.70 2.05 -1.73; Si 2.68 1.52 -0.77; Hf 0.61 -2.27 2.21; O 1.02 -1.61 -2.62; Si -3.10 0.57 1.09; Hf 0.28 -3.17 -1.40; N 2.63 0.60 -2.24; O -0.22 2.52 2.54"}}}, "+4": {"mean_from_its_crystal_eV": {"r²SCAN": 5.15, "r²SCAN+rVV10": 4.95, "PBEsol": 5.14}, "mean_from_the_free_atom_eV": {"r²SCAN": -2.35, "r²SCAN+rVV10": -3.01, "PBEsol": -3.65, "HSE06": -2.31, "DD-PBE0": -2.39}, "r²SCAN_lowest_sites": {"cell 1": {"from_its_crystal_eV": 5.43, "charge_correction_in_that_eV": 1.56, "film's_bonds_changed": {"broken": {"Hf–N": 4, "Hf–O": 7}, "made": {"Hf–O": 8, "Hf–N": 3}}, "neighbours_Å": "N 1.92, N 1.98, O 2.08, N 2.14, O 2.21, O 2.22", "guest's_Bader_charge_e": 2.05, "cell's_moment_μB": 3.0, "guest's_Hirshfeld_moment_μB": 1.95, "highest_filled_level": {"over_the_film's_valence_edge_eV": 0.37, "share_on_the_guest": 0.45}, "lowest_empty_level": {"over_the_film's_valence_edge_eV": 1.64, "share_on_the_guest": 0.39}, "atoms_within_3.6_Å_of_the_guest_xyz": "N 0.25 1.49 1.17; N -0.43 1.43 -1.30; O 1.95 -0.68 -0.26; N -0.35 -1.33 -1.64; O -2.05 -0.25 0.79; O 0.51 -1.42 1.63; Hf 1.31 -2.65 -0.02; Hf -1.49 -1.85 1.80; Hf 0.17 3.10 -0.17; Si -1.74 1.28 -2.36; Si 1.44 2.00 2.22; Si -0.04 -0.80 -3.24; Si -1.09 -2.83 -1.42; N -1.28 -3.20 0.26; N -3.00 0.30 -1.84"}, "cell 2": {"from_its_crystal_eV": 4.87, "charge_correction_in_that_eV": 1.92, "film's_bonds_changed": {"broken": {"Hf–O": 2, "Si–O": 1}, "made": {"Si–O": 1}}, "neighbours_Å": "O 1.98, O 1.99, O 2.04, O 2.07, O 2.07, N 2.13", "guest's_Bader_charge_e": 2.2, "cell's_moment_μB": 3.0, "guest's_Hirshfeld_moment_μB": 2.13, "highest_filled_level": {"over_the_film's_valence_edge_eV": -0.97, "share_on_the_guest": 0.43}, "lowest_empty_level": {"over_the_film's_valence_edge_eV": 0.79, "share_on_the_guest": 0.47}, "atoms_within_3.6_Å_of_the_guest_xyz": "O -0.34 -0.35 1.92; O -0.92 -1.73 -0.32; O 1.67 -0.99 0.64; O -1.88 0.87 0.04; O -0.09 0.64 -1.97; N 1.20 1.73 0.30; Hf 1.01 1.09 2.40; Si 1.20 0.03 -2.84; Si 2.67 1.52 -0.67; O 1.02 -1.58 -2.54; Hf -1.73 2.10 -1.66; Hf 0.64 -2.22 2.25; Si -3.08 0.62 1.17; N 2.62 0.62 -2.14; Hf 0.30 -3.18 -1.35"}}}, "+5": {"mean_from_its_crystal_eV": {"r²SCAN": 5.44, "r²SCAN+rVV10": 5.23, "PBEsol": 5.15}, "mean_from_the_free_atom_eV": {"r²SCAN": -2.06, "r²SCAN+rVV10": -2.73, "PBEsol": -3.64, "HSE06": -2.13, "DD-PBE0": -2.2}, "r²SCAN_lowest_sites": {"cell 1": {"from_its_crystal_eV": 6.64, "charge_correction_in_that_eV": 2.61, "film's_bonds_changed": {"broken": {"Hf–N": 4, "Hf–O": 7}, "made": {"Hf–O": 11, "Hf–N": 3}}, "neighbours_Å": "N 1.81, N 1.96, O 2.03, O 2.08, N 2.15, O 2.25", "guest's_Bader_charge_e": 2.31, "cell's_moment_μB": 2.0, "guest's_Hirshfeld_moment_μB": 1.3, "highest_filled_level": {"over_the_film's_valence_edge_eV": -0.34, "share_on_the_guest": 0.44}, "lowest_empty_level": {"over_the_film's_valence_edge_eV": 0.77, "share_on_the_guest": 0.47}, "atoms_within_3.6_Å_of_the_guest_xyz": "N 0.46 1.40 1.07; N -0.45 1.41 -1.28; O -1.87 -0.42 0.66; O 1.94 -0.72 -0.27; N -0.28 -1.34 -1.66; O 0.54 -1.47 1.61; Hf 1.36 -2.71 -0.05; Hf -1.41 -2.03 1.78; Hf 0.31 3.11 -0.30; Si -1.70 1.25 -2.42; Si 1.60 1.98 2.17; Si 0.05 -0.82 -3.26; Si -0.99 -2.88 -1.50; N -1.11 -3.30 0.18; N -2.95 0.26 -1.91"}, "cell 2": {"from_its_crystal_eV": 4.24, "charge_correction_in_that_eV": 1.88, "film's_bonds_changed": {"broken": {"Hf–N": 4, "Hf–O": 10}, "made": {"Hf–O": 16, "Hf–N": 1}}, "neighbours_Å": "N 1.66, O 2.02, N 2.03, O 2.12, O 2.33, N 2.58", "guest's_Bader_charge_e": 2.03, "cell's_moment_μB": 0, "highest_filled_level": {"over_the_film's_valence_edge_eV": 0.21, "share_on_the_guest": 0.66}, "lowest_empty_level": {"over_the_film's_valence_edge_eV": 1.92, "share_on_the_guest": 0.3}, "atoms_within_3.6_Å_of_the_guest_xyz": "N -0.26 -1.63 -0.17; O -1.51 0.78 -1.08; N -1.19 0.75 1.46; O 1.57 -0.01 1.43; O 1.38 -0.09 -1.87; N 1.57 2.04 -0.20; Si 2.13 1.53 1.35; Si 2.36 1.20 -1.53; Hf -2.35 2.18 0.36; Si -1.03 0.59 3.16; Hf 2.23 -2.01 1.64; Hf -1.26 0.85 -3.16"}}}}, "doubts": ["The cells are too small for a higher charge, which may be stabler.", "Some of these results are doubtful; see the notes after them."], "notes_on_the_results": {"doubts": ["At charge +5, the cells' sites rank quite differently in HSE06 and DD-PBE0 than in r²SCAN, so the mean there is probably too high, and its levels unsure."]}, "run_times": ["the guest's starting places, by geometry alone, 2 runs: 10 to 11 s each on 4 vCPUs (AMD EPYC 9755).", "relaxations with a learned potential, and not DFT, 24 runs (111 atoms): 3 to 25 s each on one shared H100.", "relaxations at each charge, in r²SCAN at the searches' cutoff, in our DFT code, 2 runs (111 atoms): 456 to 500 s each on one H100.", "single points in r²SCAN, then r²SCAN+rVV10, then PBEsol, with the search for lower states, in our DFT code, 14 runs (110 to 111 atoms): 100 to 757 s each on 8 vCPUs (AMD EPYC, AMD EPYC 9755).", "single points in HSE06, then DD-PBE0, with the search for lower states, in our DFT code, 2 runs (110 atoms): 17 to 23 s each on one H200.", "single points in HSE06, then DD-PBE0, with the search for lower states, in our DFT code, 12 runs (111 atoms): 30 to 59 s each on one H100.", "relaxations of the film with the guest taken out, in r²SCAN at the searches' cutoff, in our DFT code, 2 runs (110 atoms): 814 to 975 s each on 4 vCPUs (AMD EPYC 9755).", "single points in r²SCAN, with the search for lower states, in our DFT code, 2 runs (110 atoms): 464 to 613 s each on 8 vCPUs (AMD EPYC 9755).", "relaxations at each charge, in r²SCAN at the searches' cutoff, in our DFT code (111 atoms): 2,396 s on 4 vCPUs (AMD EPYC 9755).", "the free atom in r²SCAN, in our DFT code (1 atoms): 25 s on 8 vCPUs (AMD EPYC).", "the free atom in r²SCAN+rVV10, in our DFT code (1 atoms): 38 s on 8 vCPUs (AMD EPYC).", "the free atom in PBEsol, in our DFT code (1 atoms): 18 s on 8 vCPUs (AMD EPYC).", "the free atom in HSE06, in our DFT code (1 atoms): 29 s on 8 vCPUs (AMD EPYC).", "the free atom in DD-PBE0, in our DFT code (1 atoms): 44 s on 8 vCPUs (AMD EPYC 9755).", "the guest's own crystal, relaxed in r²SCAN, in our DFT code (2 atoms): 18 s on 8 vCPUs (AMD EPYC).", "the guest's own crystal, relaxed in r²SCAN+rVV10, in our DFT code (2 atoms): 19 s on 8 vCPUs (AMD EPYC).", "the guest's own crystal, relaxed in PBEsol, in our DFT code (2 atoms): 13 s on 8 vCPUs (AMD EPYC)."]}